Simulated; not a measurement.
{"formula": "PdAu", "space_group": "C2/m", "property": "Mössbauer parameters", "of": {"nucleus": "197Au"}, "method": {"name": "r²SCAN", "program": "dft", "known_error": "Those of linear gold(I) were 11 to 38% too small, and those of square-planar gold(III) up to 1.9 mm/s off, most of all where the measured one is near zero."}, "notes": ["Spin–orbit coupling is left out, which can move the gradients at and beside Au. In our tests it moved some heavy elements' by next to nothing, and Bi's in Bi₂Se₃ by over half.", "Where the asymmetry is near 1, the signs and Vzz's axis say little."], "caution": "The crystal's structure or ground state is in some doubt; see the notes after the results.", "values": {"sites": {"Au": {"isomer_shift_mm_per_s": null, "quadrupole_splitting_mm_per_s": -0.11, "Vzz_1e21_V_per_m2": -0.92, "asymmetry": 0.82, "Vzz_axis": "at 33° to its shortest bond (to Pd)"}}}, "structure": {"cell": {"a": 9.417, "b": 2.86, "c": 4.886, "beta": 100.32}, "sites": [["Pd", "4i", 0.1265, 0, 0.3736], ["Au", "4i", 0.3768, 0, 0.1324]], "relaxed_in": "r²SCAN", "starting_structure": "a calculated one from the Alexandria database"}, "ground_state": {"method": "r²SCAN", "program": "dft", "energy_above_hull_meV_per_atom": 20, "magnetic_order": "none"}, "notes_on_the_results": {"notes": ["The parameters are for atoms at rest. Velocities are for the γ ray of 77.3 keV. The splitting has the sign of eQVzz, for the ground level's tabulated quadrupole moment Q of +547 mb (Stone, IAEA, INDC(NDS)-0833, 2021).", "At Au the isomer shift comes out as +0.13 mm/s.", "By Löwdin's projections in the DFT code, Au's d orbitals hold 9.74 electrons, and dxy + dx²−y² − (dxz + dyz)/2 − dz² is 0.00, with z along the axis of Vzz. These counts move charge from anions to cations, so they compare only between sites with like neighbours, and to about 0.03 electron. A positive imbalance makes Vzz more positive, but uneven p orbitals, which aren't counted, often outweigh it.", "The isomer shift is against a source in Pt, from the density at the nucleus by a straight line that is fitted to the measured shifts of 12 sites. It misses those by nearly a fifth of their range, so the shift isn't given as a value.", "The remaining notes are on the crystal's structure and ground state.", "The crystal lies 20 meV per atom above another structure of this formula, one from our own calculations in space group I4_1/amd."]}, "run_times": {"this_property": ["r²SCAN single point with electric field gradients (4 atoms, 16,000 k-points): 82 s on 16 vCPUs (Intel Xeon).", "r²SCAN single point with electric field gradients on a coarser k-mesh as a check (4 atoms, 6,480 k-points): 2.1 min on 4 vCPUs (Intel Xeon).", "r²SCAN single point (4 atoms, 3,430 k-points): 12 s on 16 vCPUs (AMD EPYC).", "Together these used 33 vCPU-minutes."]}}